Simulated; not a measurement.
{"formula": "VTe2", "space_group": "C2/m", "property": "relaxed structure and formation energy", "method": {"name": "r²SCAN+rVV10", "program": "dft", "known_error": "On layered crystals in our tests, it missed measured formation enthalpies by 0.08 eV per atom and volumes by 1.9% on average. Its competing phases and elements may have used any of our builds. Put on one zero, their energies agreed within 0.13 meV per atom in nine of ten, but about one magnetic run in fifty ended in another state."}, "notes": ["A learned potential took the relaxation's first steps, and DFT finished it. No distortion of lower symmetry was looked for, except any that an order of spins or orbitals brings, so the crystal may be unstable against one.", "The values with spin–orbit coupling rest on a further run, with no atom moved and the spins started along c. All the others leave it out.", "The hull is built from a list of measured and predicted phases of these elements, in the same method. Most of those were relaxed by a learned potential and then loosely by DFT, which in a few left the potential's cell as it was.", "In our tests the cohesive energies of 22 transition metals missed by 0.4 eV per atom on average, and a compound carries its elements' errors in proportion.", "The states at the Fermi level are averaged over about 0.1 eV.", "A label such as V1 counts that element's sites, in the structure's order.", "The formation energy is relative to bcc V and trigonal Te.", "A real form can lie above another if it is made at high pressure or temperature. DFT can also misrank two forms, as r²SCAN puts rutile above anatase, and hcp Co above bcc.", "r²SCAN+rVV10 can give a metal moments that are too large, or that the real one lacks, and can choose the wrong order.", "r²SCAN's large moments on V made several metals' volumes over 5% too large in our tests."], "caution": "Some of these results are doubtful; see the notes after them.", "values": {"formation_energy_eV_per_atom": -0.454, "energy_above_hull_meV_per_atom": 93, "cohesive_energy_eV_per_atom": 3.77, "band_gap_eV": 0.0, "states_at_fermi_level_per_eV_per_atom": 0.53, "unenhanced_sommerfeld_coefficient_mJ_per_K2_per_mol_of_atoms": 1.26, "density_g_per_cm3": 6.53, "volume_Å3_per_atom": 25.93, "magnetic_order": "ferromagnetic", "kind_of_order_is_decided_in_this_method": false, "net_moment_μB_per_formula_unit": 1.49, "formation_energy_with_spin_orbit_eV_per_atom": -0.453, "band_gap_with_spin_orbit_eV": 0.0, "states_at_fermi_level_with_spin_orbit_per_eV_per_atom": 0.55, "dimensions_of_bonding": 2, "is_polar": false, "nearest_neighbours_Å": {"V–Te": 2.6}, "neighbours": {"V1": "6 Te (2 at 2.72 and 4 at 2.75 Å) [VTe₆ octahedron, angles 83 to 97°]", "V2": "6 Te at 2.60 to 2.77 Å [VTe₆ octahedron, angles 79 to 102°]", "Te1": "3 V (2 at 2.68 and 1 at 2.72 Å)", "Te2": "3 V (2 at 2.76 and 1 at 2.77 Å)", "Te3": "3 V (1 at 2.60 and 2 at 2.75 Å)"}, "shortest_distances_of_other_pairs_Å": {"V–V": 3.47}, "lowest_mixture_of_other_formulas": [{"formula": "V5Te8", "space_group": "C2/m", "share_of_atoms": 0.867, "formation_energy_eV_per_atom": -0.555, "structure_is_from": "the Materials Project"}, {"formula": "Te", "share_of_atoms": 0.133}], "energy_above_that_mixture_meV_per_atom": 27}, "structure": {"cell": {"a": 14.315, "b": 3.788, "c": 9.068, "beta": 108.31}, "sites": [["V", "2a", 0, 0, 0], ["V", "4i", 0.3516, 0, 0.6945], ["Te", "4i", 0.0158, 0, 0.3064], ["Te", "4i", 0.2957, 0, 0.3734], ["Te", "4i", 0.3583, 0, 0.9842]], "relaxed_in": "r²SCAN+rVV10", "before_relaxation": {"source": "a calculated one from the Materials Project", "space_group": "C2/m", "cell": {"a": 14.605, "b": 3.808, "c": 9.269, "beta": 109.44}, "sites": [["V", "2a", 0, 0, 0], ["V", "4i", 0.3529, 0, 0.6955], ["Te", "4i", 0.016, 0, 0.302], ["Te", "4i", 0.2923, 0, 0.3773], ["Te", "4i", 0.3593, 0, 0.9793]]}}, "notes_on_the_results": {"notes": ["Through its 6 Te, each V shares edges with 6 V.", "The strongest bonds, judged by their lengths, form layers, and the shortest contact between those is Te–Te at 3.68 Å.", "The crystal lies 93 meV per atom above another structure of this formula, one built by analogy with a form of MnTe₂, in space group Pa-3. That structure has a formation energy of −0.547 eV per atom and 25.7 Å³ per atom, and is listed with 12 atoms in its primitive cell. On its own mesh of k-points, that structure's gap is 0.5 eV in r²SCAN+rVV10 (a full calculation may find another magnetic order, and a gap that differs by about 1 eV).", "The relaxed crystal is itself among the listed phases, one from the Materials Project, and the Materials Project or the COD lists a sample in its space group.", "The magnetic order is undecided, since the lowest states are too close to rank with confidence."]}, "run_times": {"relaxation_and_ground_state": ["r²SCAN+rVV10 single point, 17 runs: from 16 s (9 atoms, 60 k-points, spin-polarised) to 2.1 min (18 atoms, 120 k-points, spin-polarised, light settings) on 4 vCPUs, summing to 14 min.", "r²SCAN+rVV10 single point, 4 runs (spin-polarised, light settings): from 3 s (18 atoms, 135 k-points) to 4 s (36 atoms, 72 k-points) on one H100 GPU, summing to 14 s.", "r²SCAN+rVV10 relaxation, 5 runs (spin-polarised): from 31 s (18 atoms, 90 k-points, 7 steps) to 3.1 min (36 atoms, 112 k-points, 5 steps) on 16 vCPUs, summing to 7.3 min.", "r²SCAN+rVV10 relaxation, 5 runs (spin-polarised): from 5 s (9 atoms, 480 k-points, 5 steps) to 11 s (36 atoms, 48 k-points, 10 steps) on one H100 GPU, summing to 34 s.", "r²SCAN+rVV10 single point with band energies (9 atoms, 480 k-points, bands at 285 k-points, spin-polarised): 4 s on one H100 GPU.", "r²SCAN+rVV10 single point with density of states (9 atoms, 96 k-points, 768-point k-mesh for the density of states, spin-polarised): 13 s on 16 vCPUs (Intel Xeon 6975P-C).", "r²SCAN+rVV10+SOC single point with density of states (9 atoms, 96 k-points, 768-point k-mesh for the density of states): 20 s on one H100 GPU.", "Together these used 2.9 vCPU-hours and 73 s of an H100."]}}